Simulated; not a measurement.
{"film": "amorphous In–Zn oxide (In:Zn = 5:1)", "defect": "an oxygen vacancy", "series": "Oxygen vacancies in amorphous In–Zn oxide (In:Zn = 5:1), from site to site", "method": "Plane-wave PAW DFT in our DFT code, at the one k-point (¼, ¼, ¼) and at the film's own fixed lattice. r²SCAN found the structures, with the middle of a smooth cutoff at 330 eV in the searches and then at 540 eV. HSE06, DD-PBE0 and HISS are single points at those structures, at 510 eV. DD-PBE0 has 1/ε∞ = 0.244 of exact exchange, by the film's calculated ε∞, and HISS is a double range-separated hybrid. An even number of electrons was relaxed without spin, and then tested for a lower magnetic state in r²SCAN, but in the hybrids only at saddles with a narrow gap. \"HSE06, relaxed\" is no single point, but has each structure converged again in HSE06. At each charge DFT relaxed starting structures about the site, and for a full shell that stayed there a learned potential proposed more. The lowest form at the site was taken, which needn't be the lowest in the cell. Where hops were searched, it then settled, step by step, into any lower minimum that it reaches with its electrons kept, either over less than 0.2 eV or, if that minimum is no hop away, by a way no higher than its lowest hop. Values are for the settled form unless they say otherwise. A vacancy lies at that O site of the perfect film which is left over when all O are matched to those by the least movement, so it can move while trapped electrons stay on some of the same metals. An ionised one often settles at another site, and its main level then includes that move. Annealing, which wasn't done, would let an ionised one find lower sites and the glass close up further about it, and so raise its levels. A formation energy has the Fermi level at the conduction edge, counts O from ½O₂ and H from ½H₂ at rest, and has Kumagai and Oba's correction for a charge's images. A level (q/q′) is the Fermi level at which those charges tie. Levels are counted from the same method's conduction edge in the perfect cell, with its atoms at rest, so a negative one is in the gap and a positive one in the band. That edge is at Γ, from a 2×2×2 mesh. Electrons that spread over more than a quarter of the atoms are the band's, and give no value. Atoms' shares and charges, lengths and harmonic wavenumbers are r²SCAN's. A free energy adds the ideal gas and three modes for each atom that comes or goes, and no other change in the film's vibrations or edges. To see whether the glass itself had relaxed, each full shell's form was undone, with any missing O put back in the best of up to 25 holes. A form one hop away wasn't, and may include such a gain. It's the end of one of the lowest few hops, and others may end lower. In, Ga and Zn count as bonded to O within 2.65, 2.35 and 2.5 Å, and to H within 2.45, 2.2 and 2.25. A bond to O is broken or made if it passes that by 0.15 Å on both sides. Coordinates are in Å from the O, the vacant site, the H or the middle of two H.", "film's_making": "The film is modelled by 7 cubic, periodic and stoichiometric cells of 174 atoms, with no surface and no hydrogen of their own. A learned potential cooled each from a melt, at 30 K/ps from 1,900 to 700 K, at no pressure. Most compositions were cooled more slowly, but those like this one then tend to crystallise. 1 more of this film's cells was dropped for beginning to crystallise. r²SCAN relaxed the cells to zero pressure, though a cube keeps a shear stress of about 1 GPa, and aged them: it put a vacancy (neutral, and +2) or a proton at each O, or a hydride beside each metal atom, relaxed, undid that and relaxed again, and kept any form that was over 0.04 eV lower with no O–O or metal–metal bond. A wider search can still find lower ones. A sputtered or ALD film isn't made so, and its structure may differ.", "known_errors": "At 34 sites r²SCAN's search was repeated with twice the effort and another seed. Of their 60 forms, 49 kept their energy within 0.05 eV. Seven came out lower, by up to 0.4 eV (about 30% of r²SCAN's gap), and four higher, by up to 0.75. Forms in five compositions were relaxed again in cells eight times as large, in r²SCAN at the lower cutoff and with no new search. Some bare vacancies then gave their electrons to the band, and fell by 0.4 to 1.5 eV (30% of r²SCAN's gap or more), so the small cell can hold forms that a film wouldn't. They were all three neutral ones whose filled level lay within 0.3 eV of the conduction edge, three of 13 from there to 0.7, and seven of nine at +1 within 0.6, but none of 13 deeper forms. With electrons kept at the defect, 39 levels moved by 0.05 eV (root mean square; 4% of that gap), and 81 formation energies by 0.06, but 20 others, in which more than five atoms move over 0.5 Å, by 0.18 (15%). At the same structures, 16 r²SCAN levels differed in VASP by 0.04 eV, and 40 formation energies by 0.07 (root mean squares; 3 and 5% of the gap). From each method's conduction edge, 29 levels lay on average 0.57 eV higher in r²SCAN than in the RPA with G₀W₀'s edge, and 0.40 higher in HSE06 (19 and 14% of G₀W₀'s gap). DD-PBE0's and HISS's differed from the RPA's by 2 and 5% of it (root mean squares), though their gaps are 17% wider. Where the ionised vacancy barely stays at its site, how far it settles depends on the search. ", "lab_check": "We found no measured thermodynamic level or formation energy of this defect in an amorphous film, so those and their trends with composition are unchecked. In crystalline ZnO, each method makes the vacancy deep, with no stable +1 charge, as is observed. Its filled level's depth there was 32% (1.0 eV) less than its absorption peak's energy in HSE06, which misses our bar of 0.8 eV, and 9 to 11% less in DD-PBE0 and HISS. With no bar set, 53 neutral vacancies' filled levels in amorphous InGaZnO₄ were compared with the mean optical depths of states in two sorts of transistor, which were put down to vacancies only by comparison with DFT. On average HSE06's were 17 and 31% too shallow, DD-PBE0's 36 and 13% too deep, and HISS's within 15%. HSE06's gap of amorphous InGaZnO₄ is 21% under measured ones, and DD-PBE0's and HISS's are 8 to 9% over.", "cell": {"atoms": "In60 Zn12 O102", "side_Å": 13.3, "film's_density_g/cm³": 6.63}, "site": "cell 1, site 140 (In3Zn), an O that was chosen at random, apart from its cell's others", "that_O_in_the_perfect_film": {"its_metals_(and_how_many_O_each_has)": "Zn at 2.07 Å (5 O), In at 2.13 Å (5 O), In at 2.36 Å (6 O), In at 2.42 Å (6 O)", "Bader_charge_e": -1.3, "electron's_potential_energy_over_the_mean_at_O_eV": -0.05, "atoms_within_3.5_Å_xyz": "O 0.00 0.00 0.00; Zn 1.40 0.41 1.47; In 0.47 -1.10 -1.77; In 0.91 1.96 -0.95; In -1.50 -1.77 0.69; O 1.78 0.53 -2.25; O -0.10 -2.88 -0.60; In -2.06 1.65 1.36; O -0.27 1.82 2.34; O 2.70 -1.04 0.85; O -2.74 1.23 -0.49; O 2.58 1.59 0.28; O 0.23 -2.36 2.03; O -2.27 -0.32 2.13; In 1.71 -2.85 0.56; O -0.42 3.41 -0.34; O -0.69 1.69 -2.96; O 2.43 -1.96 -1.58"}, "cell's_gap_eV": {"r²SCAN": 0.87, "HSE06": 1.89, "DD-PBE0": 2.52, "HISS": 2.82, "HSE06, relaxed": 1.94}, "calculated_static_permittivity_in_the_correction": 15.4, "charges": [{"charge": "+2", "starting_structures": "30, of which 3 went to another place or bonding", "film's_change": {"furthest_move": "Zn by 0.51 Å", "move_over_0.5_Å": "1 Zn", "bonds_broken": "1 In–O", "bonds_made": "1 Zn–O"}, "atoms_within_3.5_Å_xyz": "Zn 1.72 0.71 1.73; O 1.59 0.49 -2.00; In 0.68 -1.43 -2.08; In -1.68 -1.99 0.72; O -2.44 1.07 -0.54; In 1.24 2.25 -0.92; O -0.17 1.71 2.13; O 2.51 -0.93 0.78; O -0.07 -2.75 -0.55; In -2.14 1.61 1.39; O 0.06 -2.20 2.11; O -2.27 -0.39 2.08; O 2.75 1.66 0.33; In 1.63 -2.86 0.80; O -0.30 3.45 -0.39", "formation_energy_eV": {"r²SCAN": 2.97, "HSE06": 3.05, "DD-PBE0": 3.63, "HISS": 4.16, "HSE06, relaxed": 3.15}, "of_which_the_images'_correction_in_r²SCAN_eV": 0.39, "a_lower_form_one_hop_away": {"hop": "the vacancy moves", "barrier_in_r²SCAN_eV": 0.28, "formation_energy_eV": {"r²SCAN": 2.19, "HSE06": 2.37, "DD-PBE0": 2.94, "HISS": 3.54, "HSE06, relaxed": 2.4}}}, {"charge": "+1", "starting_structures": "5, of which 4 gave electrons to the conduction band", "trapped_electrons": {"of_the_highest_filled_level": "In with 4 O has 22% (and gains 0.37 e), In with 5 O has 4% (and gains 0.09 e)", "closest_of_those_metals": "In–In at 3.26 Å, against 3.21 in the perfect film"}, "film's_change": {"furthest_move": "In by 1.31 Å", "move_over_0.5_Å": "5 In, 4 O and 1 Zn", "bonds_broken": "5 In–O", "bonds_made": "5 In–O and 1 Zn–O"}, "trapped_electrons'_Kohn–Sham_level_eV": {"r²SCAN": -0.31, "HSE06": -0.7, "DD-PBE0": -1.29, "HISS": -1.12, "HSE06, relaxed": -0.83}, "formation_energy_eV": {"r²SCAN": 3.94, "HSE06": 3.83, "DD-PBE0": 4.13, "HISS": 4.65, "HSE06, relaxed": 3.84}, "of_which_the_images'_correction_in_r²SCAN_eV": 0.14}, {"charge": "0", "starting_structures": "38, of which 7 gave electrons to the conduction band", "trapped_electrons": {"of_the_highest_filled_level": "In with 4 O has 23% (and gains 0.65 e), In with 5 O has 5% (and gains 0.14 e)", "closest_of_those_metals": "In–In at 3.12 Å, against 3.21 in the perfect film"}, "film's_change": {"furthest_move": "Zn by 0.49 Å", "bonds_made": "1 Zn–O"}, "atoms_within_3.5_Å_xyz": "In 0.26 -0.91 -1.58; Zn 1.62 0.69 1.69; In -1.61 -1.93 0.69; In 1.23 2.25 -0.94; O -0.18 1.74 2.16; O -2.54 1.12 -0.54; O 1.77 0.65 -2.14; O 2.61 -0.91 0.90; O -0.15 -2.93 -0.55; In -2.11 1.61 1.38; O 0.17 -2.30 2.06; O -2.27 -0.38 2.10; O 2.74 1.67 0.35; In 1.68 -2.78 0.54; O 2.31 -1.88 -1.54", "trapped_electrons'_Kohn–Sham_level_eV": {"r²SCAN": -0.03, "HSE06": -0.34, "DD-PBE0": -0.91, "HISS": -0.59, "HSE06, relaxed": -0.63}, "formation_energy_eV": {"r²SCAN": 3.57, "HSE06": 3.39, "DD-PBE0": 3.42, "HISS": 3.97, "HSE06, relaxed": 3.39}}], "level_(+2/0)_from_the_conduction_edge_eV": {"r²SCAN": 0.3, "HSE06": 0.17, "DD-PBE0": -0.1, "HISS": -0.1, "HSE06, relaxed": 0.12}, "that_level_with_the_lower_forms_one_hop_away_eV": {"r²SCAN": 0.69, "HSE06": 0.51, "DD-PBE0": 0.24, "HISS": 0.21, "HSE06, relaxed": 0.49}, "stable_charge_at_the_conduction_edge,_before_any_hop": {"r²SCAN": "+2", "HSE06": "+2", "DD-PBE0": "0", "HISS": "0", "HSE06, relaxed": "+2"}, "those_methods_agree_on_it": false, "levels_with_every_charge_at_the_chosen_site_eV": {"(+2/+1)": {"r²SCAN": 0.97, "HSE06": 0.77, "DD-PBE0": 0.5, "HISS": 0.48, "HSE06, relaxed": 0.7}, "(+1/0)": {"r²SCAN": -0.37, "HSE06": -0.44, "DD-PBE0": -0.71, "HISS": -0.68, "HSE06, relaxed": -0.46}}, "correlation_energy_U_there,_the_second_electron's_level_less_the_first's_eV": {"r²SCAN": -1.34, "HSE06": -1.21, "DD-PBE0": -1.21, "HISS": -1.16, "HSE06, relaxed": -1.15}, "notes": ["At charge +1, in r²SCAN, the highest filled level lies over the conduction edge or within 0.6 eV of it, so in a larger cell the band may take its electrons.", "At charge 0, in r²SCAN, the highest filled level lies over the conduction edge or within 0.3 eV of it, so in a larger cell the band may take its electrons.", "At charge 0, r²SCAN's search found a way under 0.2 eV high on which it gives electrons to the conduction band.", "In DD-PBE0 and HISS, the other charge is the stable one after that hop."], "note_on_the_runs": "A run of rough relaxations has up to four, with the time of all and the steps of the longest.", "run_times": ["rough r²SCAN relaxations of a search, in our DFT code, 23 runs (173 to 174 atoms): 78 to 458 s each on 8 vCPUs (AMD EPYC).", "relaxations with a learned potential, and not DFT, 2 runs (173 atoms): 7 to 8 s each on one shared H100.", "r²SCAN relaxation and single point, in our DFT code, 5 runs (173 to 174 atoms): 236 to 1,376 s each on 8 vCPUs (AMD EPYC, Intel Xeon).", "single points in HSE06, DD-PBE0, HISS, with the search for lower states, in our DFT code, 3 runs (173 to 174 atoms): 37 to 64 s each on one H200.", "HSE06 relaxation and single point, in our DFT code, 3 runs (173 to 174 atoms): 21 to 22 s each on one H200.", "rough r²SCAN relaxations of a search, in our DFT code, 2 runs (173 atoms): 160 to 246 s each on 4 vCPUs (AMD EPYC).", "single points in HSE06, DD-PBE0, HISS, with the search for lower states, in our DFT code (173 atoms): 9,196 s on 16 vCPUs (Intel Xeon).", "HSE06 relaxation and single point, in our DFT code (173 atoms): 1,853 s on 16 vCPUs (AMD EPYC).", "the molecule O₂ in each method, in our DFT code (2 atoms): 76 s on one H200.", "r²SCAN force constants by finite differences, in our DFT code (174 atoms): 257 s on 8 vCPUs (AMD EPYC).", "rough r²SCAN relaxations of a search, in our DFT code (174 atoms): 17 s on one H200.", "r²SCAN relaxation and single point, in our DFT code (174 atoms): 19 s on one H200.", "single points in r²SCAN, HSE06, DD-PBE0, HISS, with the search for lower states, in our DFT code (174 atoms): 143 s on one H200.", "single points in HSE06, with the search for lower states, in our DFT code (174 atoms): 45 s on one H200."]}